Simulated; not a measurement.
{"formula": "Ba4Te3Br2", "space_group": "C2/m", "property": "spin–orbit splittings at the band edges", "method": {"name": "r²SCAN with spin–orbit coupling", "program": "dft", "known_error": "In our tests on 11 semiconductors with no atom heavier than tellurium, r²SCAN's split-off energies were typically 5% under the measured ones (in Carrier and Wei, arXiv:cond-mat/0403409), while its gaps are usually too narrow, and its spin splittings have had only one test against measurement (Sakano et al., arXiv:1205.3005)."}, "notes": ["The bands, and so the gap, were made self-consistent with spin–orbit coupling, with no atom moved.", "The crystal has an inversion, which with time reversal keeps every level twofold, so no band's spins are split.", "Coordinates of k are in the reciprocal axes of the conventional cell.", "The remaining notes are on the crystal's structure and ground state.", "The gap in r²SCAN+rVV10 is typically 20 to 30% too narrow, by our tests.", "With spin–orbit coupling a gap in r²SCAN+rVV10 is usually too narrow, so it needn't be nearer the real one than the gap without."], "structure": {"cell": {"a": 16.484, "b": 4.931, "c": 12.484, "beta": 125.37}, "sites": [["Ba", "4i", 0.231, 0, 0.3042], ["Ba", "4i", 0.4067, 0, 0.1045], ["Te", "2a", 0, 0, 0], ["Te", "4i", 0.1822, 0, 0.7934], ["Br", "4i", 0.3655, 0, 0.6254]], "relaxed_in": "r²SCAN+rVV10", "starting_structure": "a calculated one from the Alexandria database"}, "values": {"r²SCAN_gap_without_the_coupling_eV": 2.48, "r²SCAN_gap_with_the_coupling_eV": 2.27, "valence_top_at": "zone-boundary point k = (0, 0, 0.5)", "conduction_bottom_at": "zone-boundary point k = (1, 0, 0)", "valence_spin_splitting_meV": 0, "valence_spin_splitting_coefficient_α_eV_Å": 0, "conduction_spin_splitting_meV": 0, "conduction_spin_splitting_coefficient_α_eV_Å": 0}, "ground_state": {"method": "r²SCAN+rVV10", "program": "dft", "energy_above_hull_meV_per_atom": 90, "magnetic_order": "none"}, "notes_on_the_results": {"notes": ["Without the coupling, neither edge is a threefold level that lies clear of the other bands, so no split-off energy is given."]}, "run_times": {"this_property": ["r²SCAN single point, 2 runs (9 atoms): 10 s (24 k-points) and 24 s (108 k-points) on 4 vCPUs (Intel Xeon).", "r²SCAN single point with band energies (9 atoms, 24 k-points, bands at 75 k-points): 5 s on 16 vCPUs (AMD EPYC).", "r²SCAN single point with band energies (9 atoms, 24 k-points, bands at 45 k-points): 11 s on 4 vCPUs (AMD EPYC).", "r²SCAN+SOC single point with band energies (9 atoms, 24 k-points, with a search for the band edges over many further k-points): 18 s on 16 vCPUs (Intel Xeon).", "Together these used 9.1 vCPU-minutes."]}}